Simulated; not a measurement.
{"formula": "Y2Ni12P7", "space_group": "P-6", "property": "Bader charges", "method": {"name": "r²SCAN, with Bader's analysis of the density", "program": "our DFT code", "known_error": "In our tests on over 100 crystals, our DFT code's and VASP's mean charges of an element differed by 0.01 e in the median, and by about 0.3 e at most, in perchlorates, where our DFT code's match a calculation with all the electrons."}, "notes": ["Sites are numbered by element in the order of the structure's list, and are given only where an element's atoms differ by 0.05 e or more.", "A Bader charge is not an oxidation state: in a salt it's usually smaller, and in an alloy it also counts how the atoms share the space.", "Our own script averages the atoms' charges, and gives any maximum of the density on a bond between two like atoms of a non-metal or metalloid to those atoms.", "Electrons between the atoms, as in an electride, count as an atom's unless the density has a maximum there."], "structure": {"cell": {"a": 8.977, "c": 3.671}, "sites": [["Y", "1a", 0, 0, 0], ["Y", "1d", "1/3", "2/3", 0.5], ["Ni", "3j", 0.0994, 0.3945, 0], ["Ni", "3j", 0.3929, 0.211, 0], ["Ni", "3k", 0.0475, 0.7635, 0.5], ["Ni", "3k", 0.5468, 0.1203, 0.5], ["P", "1e", "2/3", "1/3", 0], ["P", "3j", 0.0737, 0.6295, 0], ["P", "3k", 0.2633, 0.0384, 0.5]], "relaxed_in": "r²SCAN", "starting_structure": "a calculated one from the Materials Project"}, "values": {"mean_charges_e": {"Y": 1.71, "Ni": 0.1, "P": -0.66}, "charges_of_unlike_sites_e": {"Ni1": 0.0, "Ni2": 0.08, "Ni3": 0.0, "Ni4": 0.31, "P1": -0.37, "P2": -0.69, "P3": -0.72}, "mean_basin_volumes_Å3": {"Y": 13.4, "Ni": 10.6, "P": 14.6}}, "ground_state": {"method": "r²SCAN", "program": "our DFT code", "energy_above_hull_meV_per_atom": 0, "magnetic_order": "none"}, "run_times": {"this_property": ["Our DFT code, r²SCAN single point with Bader charges (21 atoms, 504 k-points): 57 s on 16 vCPUs (Intel Xeon)."]}}